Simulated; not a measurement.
{"formula": "Ba8Mg2In", "space_group": "C2/m", "property": "electric field gradients and quadrupole couplings", "method": {"name": "r²SCAN", "program": "dft", "known_error": "In our tests on 74 crystals, none a known magnet or with a U, 83 quadrupole couplings lay typically 10% from the measured ones, but small ones can be far off, and in four salts with nearly degenerate d orbitals Fe's Mössbauer splittings were mostly 1.6 to 3 times too large."}, "notes": ["Spin–orbit coupling is left out, which can move the gradients at and beside In. In our tests it moved some heavy elements' by next to nothing, and Bi's in Bi₂Se₃ by over half.", "The gradients are those of the magnetic state, whose order, uneven filling of the orbitals or slight distortion can give a site a gradient or an asymmetry that the structure's symmetry forbids."], "caution": "Some of these results are doubtful; see the notes after them.", "structure": {"cell": {"a": 22.038, "b": 6.257, "c": 8.575, "beta": 108.35}, "sites": [["Ba", "4i", 0.0933, 0, 0.4321], ["Ba", "4i", 0.1574, 0, 0.9538], ["Ba", "4i", 0.2962, 0, 0.703], ["Ba", "4i", 0.4765, 0, 0.2049], ["Mg", "4i", 0.3167, 0, 0.2908], ["In", "2a", 0, 0, 0]], "relaxed_in": "r²SCAN", "starting_structure": "a calculated one from the Alexandria database"}, "values": {"sites": null}, "ground_state": {"method": "r²SCAN", "program": "dft", "energy_above_hull_meV_per_atom": 25, "magnetic_order": "ferrimagnetic", "kind_of_order_is_decided_in_this_method": false}, "notes_on_the_results": {"notes": ["The gradients are for atoms at rest. Vzz is the tensor's principal value of largest size, in 10²¹ V/m², and η its asymmetry. C_Q is the size of eQVzz/h, for ¹¹⁵In, which has spin 9/2 and Q = +772 mb (Stone, IAEA, INDC(NDS)-0833, 2021). A site's number counts its element's sites in the structure's order. None is given as a value, since a gradient at In didn't settle.", "The gradient at In didn't settle, since its Vzz of about +3.25 changes by 2.14 on a coarser mesh of k-points.", "Vzz at other sites: Ba1 −5.48, Ba2 −7.06, Ba3 +1.08 (with η = 0.93, so of unsure sign), Ba4 +5.47, Mg −0.10. Vzz at Ba1, Ba3, Ba4 and Mg is unsure, since it changes much with the k-points.", "At another element's site that isn't called unsure, a coarser mesh of k-points may change the gradient by up to a quarter, or by 0.04 × 10²¹ V/m² where it is small.", "The remaining notes are on the crystal's structure and ground state.", "The magnetic order is undecided, since the lowest states are too close to rank with confidence. DFT often gives a metal weak moments that the real one lacks, so this one's may not be real."]}, "run_times": {"this_property": ["r²SCAN single point with electric field gradients, 2 runs (11 atoms, spin-polarised): 4.7 min (200 k-points) and 71 min (405 k-points) on 16 vCPUs (AMD EPYC)."]}}